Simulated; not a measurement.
{"formula": "Cs4SBrF", "space_group": "P2_1/m", "property": "spin–orbit splittings at the band edges", "method": {"name": "r²SCAN with spin–orbit coupling", "program": "dft", "known_error": "In our tests on 11 semiconductors with no atom heavier than tellurium, r²SCAN's split-off energies were typically 5% under the measured ones (in Carrier and Wei, arXiv:cond-mat/0403409), while its gaps are usually too narrow, and its spin splittings have had only one test against measurement (Sakano et al., arXiv:1205.3005)."}, "notes": ["The bands, and so the gap, were made self-consistent with spin–orbit coupling, with no atom moved.", "The crystal has an inversion, which with time reversal keeps every level twofold, so no band's spins are split.", "Coordinates of k are in the reciprocal axes of the conventional cell.", "The remaining notes are on the crystal's structure and ground state.", "The gap in r²SCAN+rVV10 is typically 20 to 30% too narrow, by our tests."], "values": {"r²SCAN_gap_without_the_coupling_eV": 2.24, "r²SCAN_gap_with_the_coupling_eV": 2.24, "valence_top_at": "near k = (0, 0.17, 0.5)", "conduction_bottom_at": "Γ", "valence_spin_splitting_meV": 0, "valence_spin_splitting_coefficient_α_eV_Å": 0, "conduction_spin_splitting_meV": 0, "conduction_spin_splitting_coefficient_α_eV_Å": 0}, "structure": {"cell": {"a": 7.989, "b": 7.534, "c": 10.049, "beta": 109.72}, "sites": [["Cs", "2e", 0.0652, 0.25, 0.4203], ["Cs", "2e", 0.073, 0.25, 0.8705], ["Cs", "4f", 0.4828, 0.0057, 0.2707], ["S", "2e", 0.7382, 0.25, 0.5622], ["Br", "2e", 0.7523, 0.25, 0.0615], ["F", "2e", 0.2715, 0.25, 0.7021]], "relaxed_in": "r²SCAN+rVV10", "starting_structure": "a calculated one from the Alexandria database"}, "ground_state": {"method": "r²SCAN+rVV10", "program": "dft", "energy_above_hull_meV_per_atom": 90, "magnetic_order": "none"}, "notes_on_the_results": {"notes": ["Without the coupling, neither edge is a threefold level that lies clear of the other bands, so no split-off energy is given."]}, "run_times": {"this_property": ["r²SCAN single point (14 atoms, 3×3×3 k-mesh): 18 s on 4 vCPUs (Intel Xeon).", "r²SCAN single point (14 atoms, 72 k-points): 12 s on 16 vCPUs (Intel Xeon).", "r²SCAN single point with band energies, 2 runs (14 atoms, 3×3×3 k-mesh): 4 s (bands at 20 k-points) and 16 s (bands at 56 k-points) on 16 vCPUs.", "r²SCAN+SOC single point with band energies (14 atoms, 3×3×3 k-mesh, with a search for the band edges over many further k-points): 40 s on 16 vCPUs (Intel Xeon).", "Together these used 20 vCPU-minutes."]}}